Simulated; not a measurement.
{"formula": "SrCuAsSe3", "space_group": "P2_1/m", "property": "spin–orbit splittings at the band edges", "method": {"name": "r²SCAN with spin–orbit coupling", "program": "dft", "known_error": "In our tests on 11 semiconductors with no atom heavier than tellurium, r²SCAN's split-off energies were typically 5% under the measured ones (in Carrier and Wei, arXiv:cond-mat/0403409), while its gaps are usually too narrow, and its spin splittings have had only one test against measurement (Sakano et al., arXiv:1205.3005)."}, "notes": ["The bands, and so the gap, were made self-consistent with spin–orbit coupling, with no atom moved.", "The crystal has an inversion, which with time reversal keeps every level twofold, so no band's spins are split.", "Coordinates of k are in the reciprocal axes of the conventional cell.", "The remaining notes are on the crystal's structure and ground state.", "r²SCAN puts Cu's and Ag's filled d levels too high, so such a compound's gap is typically 0.6 to 1.1 eV too narrow, and can close."], "structure": {"cell": {"a": 8.336, "b": 3.995, "c": 8.845, "beta": 104.24}, "sites": [["Sr", "2e", 0.1885, 0.25, 0.2541], ["Cu", "2e", 0.0723, 0.25, 0.5815], ["As", "2e", 0.667, 0.25, 0.1427], ["Se", "2e", 0.1191, 0.25, 0.8739], ["Se", "2e", 0.5554, 0.25, 0.8424], ["Se", "2e", 0.7686, 0.25, 0.4728]], "relaxed_in": "r²SCAN", "starting_structure": "a calculated one from the Alexandria database"}, "values": {"r²SCAN_gap_without_the_coupling_eV": 0.08, "r²SCAN_gap_with_the_coupling_eV": 0.08, "valence_top_at": "zone-boundary point k = (0, 0, 0.5)", "conduction_bottom_at": "zone-boundary point k = (0.5, 0, 0)", "valence_spin_splitting_meV": 0, "valence_spin_splitting_coefficient_α_eV_Å": 0, "conduction_spin_splitting_meV": 0, "conduction_spin_splitting_coefficient_α_eV_Å": 0}, "ground_state": {"method": "r²SCAN", "program": "dft", "energy_above_hull_meV_per_atom": 96, "magnetic_order": "none"}, "notes_on_the_results": {"notes": ["Without the coupling, neither edge is a threefold level that lies clear of the other bands, so no split-off energy is given."]}, "run_times": {"this_property": ["r²SCAN+SOC single point with band energies (12 atoms, 48 k-points, with a search for the band edges over many further k-points): 19 s on 16 vCPUs (AMD EPYC)."]}}